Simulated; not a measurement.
{"formula": "Co4InO8", "space_group": "Cm", "property": "magnetic ground state among collinear orders", "method": {"name": "r²SCAN+U (U = 2.3 eV on Co)", "program": "dft", "known_error": "On oxides and halides with a U in our tests, it told rightly whether a magnet has a net moment or is an antiferromagnet in 158 of 184, missed measured ordered moments by 0.3 μB on average, and gave an order to 10 of 11 that really have none. Its competing phases and elements may have used any of our builds. Put on one zero, their energies agreed within 0.13 meV per atom in nine of ten, but about one magnetic run in fifty ended in another state."}, "notes": ["The moments are spins alone, and a site's is that within a sphere whose radius is about 0.4 of its atom's shortest bond.", "A label such as Co2 counts that element's sites, in the structure's order.", "In our tests on oxides, the gap in r²SCAN with a U missed measured ones by 0.5 eV on average, and was about as often too wide as too narrow.", "With a U, an order of the d orbitals can distort a crystal far more than it really does."], "caution": "Some of these results are doubtful; see the notes after them.", "structure": {"cell": {"a": 9.99, "b": 5.781, "c": 5.764, "beta": 124.84}, "sites": [["Co", "2a", 0, 0, 0], ["Co", "2a", 0.0001, 0, 0.5153], ["Co", "4b", 0.2428, 0.2429, 0.0003], ["In", "2a", 0.6226, 0, 0.3848], ["O", "2a", 0.2255, 0, 0.7651], ["O", "2a", 0.228, 0, 0.2007], ["O", "2a", 0.7642, 0, 0.237], ["O", "2a", 0.7651, 0, 0.8079], ["O", "4b", 0.013, 0.2158, 0.7655], ["O", "4b", 0.4785, 0.284, 0.2362]], "relaxed_in": "r²SCAN+U (U = 2.3 eV on Co)", "starting_structure": "a calculated one, made by putting other elements into a structure from the Materials Project or the Crystallography Open Database and relaxing it with the learned potential PET-OMat"}, "values": {"magnetic_order": "ferromagnetic", "kind_of_order_is_decided_in_this_method": false, "net_moment_μB_per_formula_unit": 1.0, "magnetisation_T": 0.085, "site_moments_μB": {"Co2": 1.25, "O5": -0.1, "O1": -0.09}, "list_of_orders": [{"order": "spins opposed in 3/4 of the Co2–Co2 pairs at 5.77 Å and none at 5.80 Å", "energy_meV_per_magnetic_atom": -0.1}, {"order": "parallel spins", "energy_meV_per_magnetic_atom": 0}, {"order": "spins opposed in 3/4 of the Co2–Co2 pairs at 5.77 Å and half at 5.80 Å", "energy_meV_per_magnetic_atom": 1.3}, {"order": "spins opposed in 5/8 of the Co2–Co2 pairs at 5.77 Å and half at 5.80 Å", "energy_meV_per_magnetic_atom": 1.4}]}, "ground_state": {"method": "r²SCAN+U", "program": "dft", "energy_above_hull_meV_per_atom": 110}, "notes_on_the_results": {"notes": ["By their coarse meshes of k-points, the list's energies can be several meV off.", "The crystal's structure is within 0.1 Å of space group F-43m.", "The crystal's relaxation began in space group F-43m with 13 atoms in the primitive cell, and didn't keep that symmetry.", "The magnetic order is undecided, since the lowest states are too close to rank with confidence. One of them has opposed spins and no net moment, and the values are for another.", "No state is clearly lower than this one, of those found from 13 collinear starts. The list's distances and energies, per magnetic atom, are from rougher runs with fewer k-points, on the structure relaxed from parallel spins. With the full k-points, and relaxed only where that promised a gain, the best other state lies 0.1 meV per magnetic atom lower. That is so slight that parallel spins are shown by convention. The gap depends on the order: in r²SCAN+U and on the same k-points, another state, with opposed spins and no net moment, has a gap that is 0.23 eV wider. In the rougher runs, an opposed order at +3.3 meV per magnetic atom has a gap in r²SCAN+U that is 0.31 eV wider than parallel spins'. The list leaves out further states, from +1.4 up. The atoms that count as magnetic here are 1/4 of the Co.", "The electrons with a U may settle in several states, and this is the lowest that a search found in this cell. The orbitals with a U have less symmetry than the starting structure, and the atoms were free to follow. A run that starts from free atoms' orbitals, with high parallel spins, ends instead in a metal with moments of 2.4 μB. That lies 368 meV per atom above the lowest state that a search of the orbitals finds, with both on a starting guess that a learned potential had relaxed and DFT hadn't."]}}